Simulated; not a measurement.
{"formula": "NbWTe4", "space_group": "Cm", "property": "orbital make-up of the electronic states", "method": {"name": "r²SCAN+rVV10, with Löwdin's projections of the states", "program": "our DFT code", "known_error": "In our tests on 61 crystals, our DFT code and VASP agreed within 0.05 eV on a centre and 1 point on a share nine times in ten, but another choice of orbitals often changes a share by 10 to 60% of itself, and typically moves a centre by 0.1 eV, or by 0.3 for an early metal's d and 0.7 for a metal's p."}, "notes": ["Our DFT code projects the states on free atoms' orbitals, made orthogonal by Löwdin's method, and our own script averages over energy, so counts and shares are approximate.", "A shell's centre is the mean energy of the middle 80% of its filled states, over all its element's atoms, and its marks are the means around their 10% and 90% points. Its count includes its share of the bonds, so a formally empty shell has one too.", "Energies are from the Fermi level, and states are counted down to −17 eV. A shell may have gaps between its marks, so its centre is a mean and needn't be a level. Weight in a distant band can pull a mark far out, and the centre too.", "Densities of states are of both spins, and are converged to about 5%, except beside narrow peaks and in dips. Those at the Fermi level are averaged over about 0.1 eV, so beside a steep edge they take in its tail.", "The rest of the states lies in shells that aren't named, such as most elements' outer s, or in no orbital, as between the atoms. Most metals' empty p shells aren't projected on, so their neighbours' counts and shares take in part of that weight.", "These states are calculated without spin–orbit coupling, which would split Te 5p and W 5d."], "structure": {"cell": {"a": 14.502, "b": 3.546, "c": 6.52, "beta": 110.8}, "sites": [["Nb", "2a", 0, 0, 0], ["W", "2a", 0.4858, 0, 0.6293], ["Te", "2a", 0.0956, 0, 0.4746], ["Te", "2a", 0.389, 0, 0.167], ["Te", "2a", 0.6467, 0, 1.0096], ["Te", "2a", 0.8408, 0, 0.6114]], "relaxed_in": "r²SCAN+rVV10", "starting_structure": "a calculated one from the Alexandria database"}, "values": {"filled_shells": {"Nb 4d": {"electrons_per_atom": 4.4, "centre_eV": -2.27, "lower_mark_eV": null, "upper_mark_eV": -0.5}, "W 5d": {"electrons_per_atom": 5.1, "centre_eV": -2.44, "lower_mark_eV": -6.2, "upper_mark_eV": -0.6}, "Te 5s": {"electrons_per_atom": 1.8, "centre_eV": -11.32, "lower_mark_eV": -12.4, "upper_mark_eV": -7.2}, "Te 5p": {"electrons_per_atom": 4.1, "centre_eV": -3.03, "lower_mark_eV": -5.2, "upper_mark_eV": -0.9}}, "states_at_the_fermi_level_per_eV_per_atom": 0.38, "mean_states_per_eV_per_atom_in_ranges_from_the_fermi_level": {"−1.5 to 0 eV": 0.75, "−0.3 to 0 eV": 0.43, "0 to 0.3 eV": 0.34, "0 to 1.5 eV": 0.32}, "shares_at_the_fermi_level_percent": {"Te 5p": 44, "Nb 4d": 27, "W 5d": 25, "Te 5s": 2, "the rest": 2}, "states_at_the_fermi_level_per_eV_per_atom_of_its_element": {"Nb 4d": 0.62, "W 5d": 0.57, "Te 5s": 0.012, "Te 5p": 0.25}}, "ground_state": {"method": "r²SCAN+rVV10", "program": "our DFT code", "energy_above_hull_meV_per_atom": 18, "magnetic_order": "none"}, "notes_on_the_results": {"notes": ["Part of Nb 4d lies far down, among the s bands, which pull its lower mark down to −6.8 eV, so that isn't given as a value.", "Within 1.5 eV of the Fermi level the density of states, per eV and atom and averaged over about 0.1 eV, is highest (1.01) at −0.85 eV. Within 1.5 eV of the Fermi level it is lowest (0.19) at +0.50 eV."]}, "run_times": {"this_property": ["Our DFT code, r²SCAN+rVV10 single point with density of states (6 atoms, 600 k-points, 3,971-point k-mesh for the density of states): 98 s on 16 vCPUs (AMD EPYC)."]}}